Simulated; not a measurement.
{"formula": "CuRe2O8·4H2O", "space_group": "P-1", "property": "band gap", "method": {"name": "HSE06, without phonons or spin–orbit coupling, but for the values that name the coupling", "program": "dft", "known_error": "In our tests on nine magnetic oxides of copper, HSE06's gap was always wider than the measured one, by 1.4 eV on average."}, "notes": ["The least direct gap is taken within one spin.", "HSE06's band edges were sought on its k-mesh, at points where the ground state's bands lie at or near their edges, and where its own levels pointed to a narrower gap. So a place that symmetry doesn't fix is usually taken from those bands, and is only rough.", "Excitations within a partly filled d shell can absorb light far below this gap.", "That is with the moments along c, and is only an estimate, since a magnet's band edges may be other states in the two methods.", "Coordinates of k are in the reciprocal axes of the conventional cell.", "The remaining notes are on the crystal's structure and ground state.", "r²SCAN+rVV10 can choose the wrong magnetic order, or give one to a crystal that really has none."], "caution": "The crystal's structure or ground state is in some doubt; see the notes after the results.", "values": {"band_gap_eV": 4.76, "gap_type": "indirect", "valence_top_at": "near k = (0.33, 0.29, −0.12)", "conduction_bottom_at": "zone-boundary point k = (0, 0.5, −0.5)", "least_direct_gap_eV": 4.8, "least_direct_gap_at": "zone-boundary point k = (0.5, 0, 0)", "band_gap_with_spin_orbit_eV": 4.75, "sizes_of_the_largest_moments_within_atomic_spheres_μB": {"Cu": 0.8}}, "structure": {"cell": {"a": 6.661, "b": 6.433, "c": 7.149, "alpha": 119.65, "beta": 93.61, "gamma": 105.82}, "sites": [["Cu", "1a", 0, 0, 0], ["Re", "2i", 0.44, 0.6258, 0.3003], ["O", "2i", 0.023, 0.9, 0.2155], ["O", "2i", 0.125, 0.7437, 0.8216], ["O", "2i", 0.2814, 0.2706, 0.615], ["O", "2i", 0.336, 0.3076, 0.2138], ["O", "2i", 0.3373, 0.7963, 0.5201], ["O", "2i", 0.3671, 0.6605, 0.0843], ["H", "2i", 0.1033, 0.1757, 0.7453], ["H", "2i", 0.1245, 0.0402, 0.3565], ["H", "2i", 0.2157, 0.7166, 0.9149], ["H", "2i", 0.2053, 0.7659, 0.7187]], "relaxed_in": "r²SCAN+rVV10", "starting_structure": "a calculated one from the Materials Project"}, "ground_state": {"method": "r²SCAN+rVV10", "program": "dft", "energy_above_hull_meV_per_atom": 0, "band_gap_eV": 1.79, "band_gap_with_spin_orbit_eV": 1.78, "magnetic_order": "ferromagnetic", "kind_of_order_is_decided_in_this_method": false}, "notes_on_the_results": {"notes": ["Both edges belong to the minority spin.", "The gap with spin–orbit coupling is HSE06's, less the 0.01 eV that the coupling takes from the gap in r²SCAN+rVV10 on this structure.", "The remaining notes are on the crystal's structure and ground state.", "The magnetic order is undecided, since the lowest states are too close to rank with confidence."]}, "run_times": {"this_property": ["HSE06 single point with band energies (23 atoms, 36 k-points, bands at 8 k-points, spin-polarised): 1.8 min on 16 vCPUs (Intel Xeon)."]}}